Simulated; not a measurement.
{"formula": "BiCuPtS3", "space_group": "P2_12_12_1", "property": "point defect", "of": {"defect": "Pt vacancy"}, "method": {"name": "HSE06 supercell at one k-point, with the atoms held where r²SCAN left them after a search in PBEsol, and corrected for its size", "program": "VASP 6.6.1, with our DFT code for the band gap and the permittivities, and pydefect 0.10.1 for the correction", "known_error": "This sort of defect wasn't checked systematically, but donors' levels deeper than 0.1 eV were 0.3 eV from measured ones on average, and anion vacancies' 0.5 eV."}, "notes": ["Charges from +2 to −2 were calculated, in a supercell of 96 atoms whose images lie 12.6 Å apart. There, at one mean-value k-point, away from Γ, VASP relaxed 28 defect structures with PBEsol, and then, with r²SCAN, the best at each charge that the defect held. A relaxation stops, often at its first step in the second functional, once it is predicted to gain under 4 meV more in the first or 8 meV in the second, and that gain is counted. One that runs out of steps may have up to 50 meV left. The size correction (after Kumagai and Oba) uses a static permittivity of 26 to 30 by axis.", "At a charge of 0 or above, the vacancy's holes can bond the anions around it in many ways. So further starting structures brought those anions together, or moved one towards the empty site. The most promising new structures, if any, were also relaxed in r²SCAN, and count where it finds them clearly lower. A still lower one isn't ruled out.", "The remaining notes are on the crystal's structure and ground state.", "The ground state's band edges weren't searched for again with spin–orbit coupling, so its gap with that may be too wide. The ground state's two gaps alone don't show whether spin–orbit coupling has inverted the bands.", "r²SCAN puts Cu's and Ag's filled d levels too high, so such a compound's gap is typically 0.6 to 1.1 eV too narrow, and can close.", "With spin–orbit coupling a gap in r²SCAN is usually too narrow, unless the bands are inverted, so it needn't be nearer the real one than the gap without."], "caution": "Some of these results are doubtful; see the notes after them.", "values": {"host_band_gap_eV": 1.28, "stable_charges": null, "transition_levels": [{"charges": "0/-2", "above_valence_band_eV": null, "below_conduction_band_eV": null}]}, "structure": {"cell": {"a": 4.951, "b": 7.755, "c": 12.642}, "sites": [["Bi", "4a", 0.0901, 0.1191, 0.1307], ["Cu", "4a", 0.0226, 0.119, 0.4389], ["Pt", "4a", 0.0049, 0.6324, 0.7496], ["S", "4a", 0.2342, 0.6357, 0.9127], ["S", "4a", 0.2392, 0.1266, 0.9109], ["S", "4a", 0.2379, 0.3809, 0.704]], "relaxed_in": "r²SCAN", "starting_structure": "a calculated one from the Materials Project"}, "ground_state": {"method": "r²SCAN", "program": "our DFT code", "energy_above_hull_meV_per_atom": 0, "magnetic_order": "none"}, "notes_on_the_results": {"notes": ["VASP then ran HSE06 on three of the defect's structures and on the perfect cell, with the atoms held. Those are the states that were stable in r²SCAN or might become so, and the hybrid hasn't tested any other charge. The valence-band top is the perfect cell's highest level, moved by r²SCAN's step from its k-point to the true top, and the gap of 1.3 eV is HSE06's by our DFT code. These values leave out spin–orbit coupling, which narrows the ground state's gap by 0.21 eV.", "A charge of +1 isn't counted, since its last carriers may belong to the host, and stay near the defect only in so small a cell. But it may be a real state of the defect.", "As the Fermi level rises through the gap, the defect's charge seems to go from +1 to 0, then −2. (+1/0) isn't settled, and came out 0.19 eV above the valence-band top and 1.09 eV below the conduction-band bottom. (0/−2) isn't settled: at a charge of −1, the search for a trapped hole found only one that has at most a quarter of its orbital on any one atom, and whose depth this method can't give. Such a carrier can still be a small polaron that one atom shares with its neighbours. By r²SCAN or r²SCAN+rVV10, with the self-interaction taken out, most that we examined had over two thirds of their orbital on seven atoms. Whatever that state's energy, the charges 0 and −2 cross 0.51 eV above the valence-band top and 0.76 eV below the conduction-band bottom. The charge of 0 may not be stable at all, since the state at a charge of −1 may lie lower.", "Counting from the valence-band top, the study from r²SCAN's energies, in the same gap, has (0/−2) unsettled at 0.56 eV. Not all of that study's levels are settled.", "At a charge of −2, its 4 nearest S (at first 2.35 Å away) move by under 0.05 Å on average. At a charge of 0, its 4 nearest S (at first 2.35 Å away) move by up to 0.1 Å outwards and 0.3 Å inwards, and two S have formed a bond of 2.18 Å. At a charge of +1, with one unpaired electron and 52% of the atoms' spin on two S and two Cu, its 4 nearest S (at first 2.35 Å away) move by up to 0.1 Å outwards and 0.3 Å inwards, and two S have formed a bond of 2.14 Å.", "At a charge of +1, HSE06 leaves a force of 1.0 eV/Å, net of any in the perfect cell, on an atom, so that state might gain up to some tenths of an eV by relaxing."]}, "run_times": {"this_property": ["Our DFT code, r²SCAN single point (24 atoms, 24 k-points): 28 s on 4 vCPUs (AMD EPYC).", "Our DFT code, HSE06 single point with band energies (24 atoms, 54 k-points, bands at 7 k-points): 7.6 min on 32 vCPUs (AMD EPYC).", "Our DFT code, r²SCAN single point with band energies (24 atoms, 48 k-points, bands at 4 k-points): 53 s on 4 vCPUs (AMD EPYC).", "Our DFT code, r²SCAN DFPT Γ-point phonons, permittivity and Born charges with their ground state (24 atoms, 96 k-points, 288-point k-mesh for the density and further k-points of its own for the field's response): 14 min on 16 vCPUs (AMD EPYC).", "pydefect, finite-size charge corrections, 30 runs: 2 to 6 s each on 4 vCPUs, summing to 88 s.", "Its runs, timed or not, include those on the perfect crystal, and the semilocal search for the defect's structures."]}}